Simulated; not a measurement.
{"formula": "Sr2AgRhO5", "space_group": "Cmcm", "property": "electric field gradients and quadrupole couplings", "method": {"name": "r²SCAN", "program": "dft", "known_error": "In our tests on 74 crystals, none a known magnet or with a U, 83 quadrupole couplings lay typically 10% from the measured ones, but small ones can be far off, and in four salts with nearly degenerate d orbitals Fe's Mössbauer splittings were mostly 1.6 to 3 times too large."}, "notes": ["The gradients are for atoms at rest. Vzz is the tensor's principal value of largest size. A coupling is the size of eQVzz/h, for the isotope's tabulated quadrupole moment Q (Stone, IAEA, INDC(NDS)-0833, 2021). A site's number counts its element's sites in the structure's order.", "The gradients are those of the magnetic state, whose order, uneven filling of the orbitals or slight distortion can give a site a gradient or an asymmetry that the structure's symmetry forbids. Where it makes a site's atoms differ, the largest is given. An NQR line leaves out the hyperfine field of that order, which would split it.", "The remaining notes are on the crystal's structure and ground state.", "Without a U, r²SCAN can turn an insulating oxide or halide with moments into a metal.", "r²SCAN can give a metal moments that are too large, or that the real one lacks, and can choose the wrong order."], "caution": "Some of these results are doubtful; see the notes after them.", "structure": {"cell": {"a": 3.279, "b": 15.477, "c": 9.309}, "sites": [["Ag", "4c", 0, 0.008, 0.25], ["Sr", "8f", 0, 0.3767, 0.0312], ["Rh", "4c", 0, 0.7278, 0.25], ["O", "4a", 0, 0, 0], ["O", "4c", 0, 0.6051, 0.25], ["O", "4c", 0, 0.8577, 0.25], ["O", "8f", 0, 0.2241, 0.1175]], "relaxed_in": "r²SCAN", "starting_structure": "a calculated one from the Alexandria database"}, "values": {"sites": {"Ag": {"Vzz_1e21_V_per_m2": -1.98, "asymmetry": 0.44}, "Sr": {"Vzz_1e21_V_per_m2": -8.02, "asymmetry": 0.29, "isotope": "87Sr", "quadrupole_coupling_size_MHz": 59.2, "highest_NQR_line_MHz": 9.79}, "Rh": {"Vzz_1e21_V_per_m2": -2.97, "asymmetry": 0.19}, "O1": {"Vzz_1e21_V_per_m2": 13.5, "asymmetry": 0.1, "Vzz_axis": "towards a neighbouring Ag", "isotope": "17O", "quadrupole_coupling_size_MHz": 8.34, "highest_NQR_line_MHz": 2.5}, "O2": {"Vzz_1e21_V_per_m2": -9.41, "asymmetry": 0.66, "Vzz_axis": "along c", "isotope": "17O", "quadrupole_coupling_size_MHz": 5.82, "highest_NQR_line_MHz": 1.63}, "O3": {"Vzz_1e21_V_per_m2": 9.79, "asymmetry": 0.06, "Vzz_axis": "along b (towards a neighbouring Rh)", "isotope": "17O", "quadrupole_coupling_size_MHz": 6.06, "highest_NQR_line_MHz": 1.82}, "O4": {"Vzz_1e21_V_per_m2": -8.46, "asymmetry": 0.99, "isotope": "17O", "quadrupole_coupling_size_MHz": 5.24, "highest_NQR_line_MHz": 1.39}}}, "ground_state": {"method": "r²SCAN", "program": "dft", "energy_above_hull_meV_per_atom": 72, "magnetic_order": "antiferromagnetic", "kind_of_order_is_decided_in_this_method": false}, "notes_on_the_results": {"notes": ["By Löwdin's projections, O1's p orbital along the axis of Vzz holds 1.47 electrons, and the two across it 1.75 each on average; O2's p orbital along the axis of Vzz holds 1.76 electrons, and the two across it 1.56 each on average; O3's p orbital along the axis of Vzz holds 1.51 electrons, and the two across it 1.72 each on average. These counts move charge from anions to cations, so they compare only between sites with like neighbours, and to about 0.03 electron. In our tests such counts followed large changes of a gradient, but not always those of about 10%.", "At Ag, Sr and Rh, a coarser mesh of k-points may change the gradient by up to a quarter, or by 0.04 × 10²¹ V/m² where it is small.", "Where the asymmetry is near 1, Vzz's sign and axis say little.", "The remaining notes are on the crystal's structure and ground state.", "The magnetic order is undecided, since the lowest states are too close to rank with confidence.", "The ground state leaves out spin–orbit coupling, which is strong on Rh, and can change or remove the moments, and with them the order and any gap."]}, "run_times": {"this_property": ["r²SCAN single point with electric field gradients, 2 runs (36 atoms, spin-polarised): 37 s (108 k-points) and 79 s (240 k-points) on 16 vCPUs.", "r²SCAN single point (36 atoms, 240 k-points, spin-polarised): 70 s on 16 vCPUs (AMD EPYC).", "Together these used 50 vCPU-minutes."]}}